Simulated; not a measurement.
{"material": "amorphous SiO₂/largely crystalline HfO₂ with an oxide layer of 75% Sn and 25% La", "family": "dipole layers between amorphous silica and largely crystalline hafnia", "design": {"dopant": "Sn", "codopant": "La", "share": 25}, "added_cations_1e14_per_cm2": {"La": 1.81, "Sn": 5.44}, "method": "Learned potentials made this structure. NEP89 quenched the two films, and PET-MAD relaxed them, and then, with every mass set to 25 u, melted the middle of the stack at 5000 K, held it at 3200 K for 4.5 ps, cooled it to 1400 K in 9 ps and then to 100 K, and relaxed it. r²SCAN at 500 eV (PAW, Γ point, dipole correction) then relaxed it for up to 12 steps, towards 0.12 eV/Å. Atoms tagged 0 stayed where the potentials put them, and those tagged 2 moved as one body. The undoped stacks' and crystalline oxides' values were calculated beforehand in the DFT code, with the same PAW files. A threshold shift is the vacuum step of a blank, which is the same stack with a layer of HfO₂, less this stack's.", "check_against_measurements": "This method missed its check: for six elements, differences between mean shifts were 0.32 V off, where 0.25 was allowed and predicting no change gives 0.44. That supports a large change's direction, and not its size. The other quantities are unchecked. No measured shift was compared for Sn.", "limits": "There is no silicon channel, gate metal or fixed charge, and the layer was put at the interface by hand. The potentials have no explicit long-range electrostatics. PET-MAD's energies favour large dipoles more than r²SCAN's do, so it probably exaggerates differences between layers. The slab's free faces can set its gap. The melt's height is fixed by an assumed volume for each oxide, which the added thickness mostly repeats.", "note": "This is one small glass. Its step scatters from glass to glass by 0.6 to 1.2 V, depending on the layer, so only the mean of many is a prediction. A state's shares are as the DFT code divides it among the atoms, and another division would give other shares.", "zero_of_the_shifts": "The blank only adds HfO₂ to HfO₂, which should shift nothing, yet its vacuum step lies 0.26 ± 0.05 V from that of the stack with no layer, for an unknown cause. So the zero of these shifts is unsure by about that much, and those from the blank were mostly more negative than the measured ones. This layer's mean shift is negative from the blank and positive from the stack with no layer, so the calculation doesn't show which way it moves a threshold.", "threshold_shift_of_all_cells_V": {"mean": -0.218, "standard_error": 0.074, "cells": 124, "mean_from_the_stack_with_no_layer": 0.048}, "r2SCAN": {"vacuum_step_hafnia_less_silica_eV": -1.062, "slab_gap_eV": 3.486, "highest_filled_state_shares": {"Si": 0.0, "O": 0.96, "Hf": 0.03, "Sn": 0.01, "La": 0.0}, "lowest_empty_state_shares": {"Si": 0.03, "O": 0.59, "Hf": 0.1, "Sn": 0.26, "La": 0.03}, "threshold_shift_V": -0.478, "largest_force_left_eV_per_angstrom": 0.09, "dopants": {"La": {"effective_coordination_number": 4.56, "oxygen_bond_angstrom": 2.415, "share_of_its_oxygens_on_Si": 0.6, "share_of_its_oxygens_on_Hf": 0.4}, "Sn": {"effective_coordination_number": 5.31, "oxygen_bond_angstrom": 2.045, "share_of_its_oxygens_on_Si": 0.38, "share_of_its_oxygens_on_Hf": 0.62}}, "Si_O_Si_bridges": 39, "oxygens_on_one_Si": 18, "O_O_bonds": 0}, "structure_from_the_learned_potentials": {"cell_angstrom": [10.5, 10.5, 30.0], "elements": "Si O Si O O O O Si Si Si O Si Si O O O O O Si O O O Si Si O O Si O O Si Si O Si O O O O O Si O O Si O O O O O Si Si O O O O Si Si O O O O O O Si Si O O O O Si O Si O O O Hf Hf O Hf Hf O Hf Hf O O O O O O O O O Hf Hf Hf O O O O O O O Hf Hf Hf Hf O O O O Hf O O O Hf O O Hf O O O O O Hf O O O O O Hf O O O O Hf O Hf Hf Hf Hf O O O O O Hf O O O O O O Sn O Sn Sn O Sn La O La O O O O O Sn O Sn", "tags": "11111001000011011001110101010110000100111000010100101100000111001011101122211121121121111122211112121112121211111212221211212212111211111211122111111111111111111111111", "positions_angstrom": [[6.129, 5.939, 9.73], [0.298, 0.138, 12.578], [6.391, 4.062, 14.592], [6.568, 4.172, 12.992], [5.557, 9.832, 11.691], [4.228, 0.771, 6.267], [3.615, 0.023, 8.622], [0.733, 7.155, 10.096], [8.544, 1.323, 6.383], [1.654, 8.799, 6.887], [7.317, 7.693, 6.364], [6.32, 3.353, 6.419], [0.409, 10.131, 11.086], [7.449, 3.498, 10.432], [10.498, 6.438, 8.808], [6.893, 5.964, 11.175], [0.177, 8.468, 10.844], [3.289, 8.769, 6.718], [4.272, 9.977, 7.236], [7.254, 0.393, 10.046], [10.377, 3.693, 17.22], [6.199, 6.957, 15.384], [1.027, 1.058, 6.098], [6.105, 3.037, 9.527], [3.034, 5.487, 8.284], [5.378, 1.93, 10.463], [7.544, 6.204, 7.007], [9.147, 3.176, 19.582], [8.376, 9.32, 8.247], [7.536, 4.513, 11.732], [9.022, 8.701, 14.626], [3.107, 3.1, 7.393], [0.102, 6.146, 7.228], [7.594, 2.522, 5.834], [7.888, 10.376, 5.967], [3.072, 5.084, 10.88], [9.104, 5.886, 6.7], [1.35, 9.315, 8.429], [1.598, 4.369, 10.875], [9.784, 0.235, 10.112], [1.934, 7.21, 15.786], [2.081, 4.222, 7.928], [1.308, 1.248, 7.704], [0.946, 4.78, 6.921], [2.177, 1.953, 5.32], [7.58, 4.719, 15.437], [8.712, 1.345, 8.027], [6.245, 0.729, 11.279], [7.343, 9.203, 6.967], [6.665, 4.953, 6.426], [8.35, 8.415, 16.132], [1.139, 9.95, 5.84], [4.832, 6.908, 9.821], [3.381, 6.18, 9.704], [8.544, 0.18, 9.151], [5.803, 9.532, 7.359], [6.145, 2.661, 7.897], [0.892, 7.412, 6.579], [7.179, 6.339, 8.586], [0.606, 5.8, 11.121], [1.372, 3.811, 9.354], [2.35, 7.818, 14.281], [2.012, 0.276, 8.815], [4.918, 3.121, 5.582], [1.302, 7.336, 13.186], [10.025, 1.533, 5.738], [1.744, 0.345, 10.4], [3.771, 10.42, 14.883], [5.399, 4.51, 9.466], [3.613, 2.255, 6.093], [2.313, 7.373, 9.889], [1.287, 3.355, 12.022], [1.999, 9.567, 22.831], [9.005, 7.895, 23.961], [0.266, 5.459, 22.353], [0.154, 5.951, 20.425], [8.971, 2.571, 21.77], [0.602, 10.358, 19.561], [9.015, 4.469, 22.858], [3.904, 3.973, 19.074], [5.47, 7.207, 19.605], [7.256, 6.65, 24.089], [6.018, 2.518, 15.046], [7.27, 1.263, 21.635], [5.504, 1.503, 23.536], [5.473, 2.628, 19.665], [9.42, 8.6, 18.402], [1.626, 8.721, 18.31], [0.466, 4.775, 14.358], [8.964, 1.712, 15.234], [3.746, 0.168, 23.368], [7.248, 0.167, 23.38], [5.503, 7.904, 23.955], [3.572, 5.88, 20.208], [3.805, 3.651, 21.224], [1.177, 6.104, 18.209], [3.734, 8.386, 20.052], [3.758, 9.09, 24.671], [6.76, 7.406, 17.929], [9.006, 1.499, 23.551], [1.144, 5.008, 16.227], [9.106, 1.972, 17.254], [3.564, 9.619, 18.358], [3.766, 5.462, 22.351], [0.286, 3.498, 21.478], [2.005, 1.503, 23.533], [7.251, 6.096, 20.436], [1.994, 6.996, 22.154], [6.074, 1.522, 18.049], [3.784, 1.252, 21.643], [10.482, 0.709, 17.885], [1.873, 3.193, 15.575], [2.094, 2.592, 21.756], [5.516, 4.476, 22.848], [7.334, 3.094, 17.63], [0.245, 0.165, 23.378], [5.496, 6.995, 22.149], [3.756, 6.648, 24.092], [4.215, 7.574, 17.784], [0.251, 9.085, 24.68], [4.342, 2.542, 17.476], [7.497, 9.373, 17.986], [7.245, 9.088, 24.68], [10.498, 9.12, 15.153], [2.015, 4.473, 22.85], [0.256, 6.644, 24.098], [7.258, 3.686, 21.205], [7.271, 5.46, 22.351], [7.296, 8.595, 19.991], [5.53, 10.115, 18.57], [1.96, 3.475, 19.456], [5.505, 9.568, 22.819], [0.272, 8.076, 16.871], [0.317, 8.511, 20.504], [7.88, 6.396, 16.522], [8.932, 7.446, 20.088], [5.522, 2.503, 21.8], [2.002, 7.899, 23.96], [2.441, 0.408, 19.407], [8.74, 5.701, 18.469], [0.223, 0.951, 21.355], [9.009, 6.992, 22.153], [8.999, 9.563, 22.834], [1.951, 7.296, 19.93], [9.014, 4.707, 12.277], [6.995, 0.392, 16.493], [3.261, 4.938, 16.929], [3.574, 10.278, 16.478], [5.312, 10.086, 14.455], [9.943, 6.386, 16.225], [7.392, 4.333, 19.229], [5.57, 5.195, 18.757], [7.114, 0.865, 14.51], [3.814, 3.01, 15.635], [3.373, 1.436, 14.42], [0.195, 4.408, 19.104], [0.628, 2.081, 13.782], [7.968, 0.767, 18.69], [5.942, 8.187, 13.146], [8.88, 7.335, 13.716], [6.976, 1.392, 12.578], [3.858, 7.155, 14.208], [2.692, 9.41, 14.175], [7.976, 9.651, 13.855], [10.274, 6.038, 13.074], [4.866, 4.637, 14.959], [4.388, 6.472, 16.106]]}, "structure_after_r2SCAN": {"cell_angstrom": [10.5, 10.5, 30.0], "elements": "Si O Si O O O O Si Si Si O Si Si O O O O O Si O O O Si Si O O Si O O Si Si O Si O O O O O Si O O Si O O O O O Si Si O O O O Si Si O O O O O O Si Si O O O O Si O Si O O O Hf Hf O Hf Hf O Hf Hf O O O O O O O O O Hf Hf Hf O O O O O O O Hf Hf Hf Hf O O O O Hf O O O Hf O O Hf O O O O O Hf O O O O O Hf O O O O Hf O Hf Hf Hf Hf O O O O O Hf O O O O O O Sn O Sn Sn O Sn La O La O O O O O Sn O Sn", "tags": "11111001000011011001110101010110000100111000010100101100000111001011101122211121121121111122211112121112121211111212221211212212111211111211122111111111111111111111111", "positions_angstrom": [[6.125, 5.896, 9.715], [0.255, 0.02, 12.574], [6.205, 3.87, 14.444], [6.408, 4.042, 12.856], [5.44, 9.744, 11.558], [4.228, 0.771, 6.267], [3.615, 0.023, 8.622], [0.714, 7.116, 10.11], [8.544, 1.323, 6.383], [1.654, 8.799, 6.887], [7.317, 7.693, 6.364], [6.32, 3.353, 6.419], [0.389, 10.083, 11.067], [7.414, 3.396, 10.378], [10.498, 6.438, 8.808], [6.916, 5.878, 11.145], [0.128, 8.439, 10.797], [3.289, 8.769, 6.718], [4.272, 9.977, 7.236], [7.196, 0.352, 9.971], [10.152, 3.44, 16.998], [6.025, 6.761, 15.228], [1.027, 1.058, 6.098], [6.054, 2.99, 9.506], [3.034, 5.487, 8.284], [5.287, 1.872, 10.391], [7.544, 6.204, 7.007], [8.922, 2.899, 19.353], [8.376, 9.32, 8.247], [7.471, 4.386, 11.684], [8.852, 8.524, 14.473], [3.107, 3.1, 7.393], [0.102, 6.146, 7.228], [7.594, 2.522, 5.834], [7.888, 10.376, 5.967], [3.036, 5.039, 10.885], [9.104, 5.886, 6.7], [1.35, 9.315, 8.429], [1.563, 4.314, 10.848], [9.749, 0.247, 10.146], [1.798, 7.058, 15.648], [2.081, 4.222, 7.928], [1.308, 1.248, 7.704], [0.946, 4.78, 6.921], [2.177, 1.953, 5.32], [7.392, 4.5, 15.306], [8.712, 1.345, 8.027], [6.137, 0.642, 11.167], [7.343, 9.203, 6.967], [6.665, 4.953, 6.426], [8.159, 8.214, 15.962], [1.139, 9.95, 5.84], [4.826, 6.861, 9.876], [3.365, 6.145, 9.728], [8.544, 0.18, 9.151], [5.803, 9.532, 7.359], [6.145, 2.661, 7.897], [0.892, 7.412, 6.579], [7.179, 6.339, 8.586], [0.535, 5.714, 11.071], [1.365, 3.776, 9.323], [2.226, 7.634, 14.142], [2.012, 0.276, 8.815], [4.918, 3.121, 5.582], [1.145, 7.213, 13.063], [10.025, 1.533, 5.738], [1.72, 0.316, 10.398], [3.628, 10.235, 14.724], [5.376, 4.48, 9.458], [3.613, 2.255, 6.093], [2.3, 7.336, 9.947], [1.245, 3.267, 11.952], [1.756, 9.272, 22.617], [8.762, 7.6, 23.748], [0.023, 5.164, 22.139], [-0.094, 5.661, 20.216], [8.731, 2.269, 21.554], [0.342, 10.068, 19.354], [8.771, 4.174, 22.645], [3.663, 3.72, 18.864], [5.265, 6.963, 19.412], [7.013, 6.356, 23.875], [5.83, 2.323, 14.873], [7.017, 0.983, 21.439], [5.26, 1.208, 23.322], [5.194, 2.334, 19.494], [9.239, 8.386, 18.251], [1.429, 8.471, 18.148], [0.444, 4.638, 14.226], [8.815, 1.597, 15.008], [3.503, -0.127, 23.154], [7.004, -0.128, 23.166], [5.259, 7.609, 23.741], [3.334, 5.609, 20.012], [3.548, 3.364, 21.02], [0.962, 5.881, 18.025], [3.523, 8.137, 19.868], [3.514, 8.795, 24.458], [6.616, 7.164, 17.779], [8.763, 1.204, 23.338], [0.994, 4.772, 16.116], [8.832, 1.688, 17.064], [3.333, 9.384, 18.183], [3.523, 5.167, 22.138], [0.044, 3.205, 21.271], [1.762, 1.208, 23.32], [7.049, 5.825, 20.228], [1.751, 6.702, 21.941], [5.855, 1.276, 17.942], [3.544, 0.963, 21.44], [10.205, 0.423, 17.676], [1.732, 2.952, 15.498], [1.849, 2.301, 21.553], [5.273, 4.181, 22.634], [7.086, 2.849, 17.459], [0.002, -0.13, 23.165], [5.253, 6.701, 21.935], [3.512, 6.354, 23.878], [4.041, 7.343, 17.614], [0.008, 8.79, 24.466], [4.141, 2.287, 17.288], [7.319, 9.156, 17.825], [7.002, 8.793, 24.466], [10.323, 8.922, 15.015], [1.772, 4.178, 22.636], [0.013, 6.35, 23.884], [7.018, 3.4, 20.97], [7.028, 5.165, 22.137], [7.079, 8.353, 19.84], [5.327, 9.836, 18.281], [1.716, 3.246, 19.216], [5.261, 9.273, 22.606], [0.095, 7.854, 16.704], [0.104, 8.232, 20.337], [7.714, 6.185, 16.338], [8.709, 7.193, 19.896], [5.271, 2.224, 21.605], [1.758, 7.604, 23.746], [2.178, 0.162, 19.221], [8.548, 5.434, 18.263], [-0.041, 0.661, 21.141], [8.765, 6.697, 21.94], [8.756, 9.268, 22.62], [1.742, 7.029, 19.746], [8.939, 4.498, 12.278], [7.073, 0.292, 16.365], [3.093, 4.734, 16.799], [3.33, 10.057, 16.302], [5.205, 9.934, 14.394], [9.773, 6.175, 16.036], [7.183, 4.095, 19.019], [5.355, 4.934, 18.585], [7.005, 0.71, 14.357], [3.667, 2.772, 15.447], [3.235, 1.236, 14.233], [-0.055, 4.145, 18.878], [0.443, 2.003, 13.672], [7.703, 0.523, 18.634], [5.764, 8.061, 12.988], [8.715, 7.153, 13.572], [6.871, 1.284, 12.467], [3.701, 6.908, 14.047], [2.64, 9.194, 13.952], [7.822, 9.476, 13.69], [10.157, 5.894, 12.999], [4.679, 4.432, 14.813], [4.219, 6.251, 15.94]]}, "run_times": ["melt and quench of 2 cells with the learned potential PET-MAD, 64 runs (167 atoms): 2,199 to 6,487 s each on 4 vCPUs (AMD EPYC, Intel Xeon).", "r²SCAN relaxation, 127 runs (167 atoms): 126 to 1,233 s each on 16 vCPUs (AMD EPYC, Intel Xeon).", "HSE06 single point, 4 runs (167 atoms): 661 to 1,401 s each on 16 vCPUs (AMD EPYC, Intel Xeon)."]}